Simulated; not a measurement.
{"series": "Ions by the loss of H from MH2(NH3), in the gas", "what_changes": "the central atom, M", "about": "These values are gathered from the members' own records, and the series may have further members that aren't given here. A pair of members is compared in the methods that have both. The methods disagree on it if two put it in opposite orders, each by more than any stated margin, and it's otherwise too close to tell if one is within that margin. Signs are counted likewise. A percentage is null where the mean size is within the margin. Agreement between methods doesn't show that they're right.", "quantities": [{"quantity": "the threshold at 0 K of dissociative attachment, with the electron on what is lost, in eV"}, {"quantity": "the threshold at 0 K of dissociative ionisation, in eV", "methods_and_checks": ["A threshold is the least energy that an electron has to bring for the parts at rest, with no barrier or resonance calculated, and a negative one means that the step gives out energy. Single points in PySCF, in a triple-zeta basis with diffuse functions (quadruple zeta for CCSD(T)), on ωB97X-D3(BJ) structures, with a shared spin–orbit shift and, unless the value is vertical, zero-point energy. A member may never have been made. Each ion has the lowest form that any start reached. Other isomers weren't searched for, and may lie lower. The check that follows covers only the members that are marked as within it. On 16 measured thresholds of dissociative ionisation (of halomethanes, three hydrides and three carbonyls), ωB97M-V is off by a mean of 0.25 eV (2.1%), which passes the limit of 3% that was set beforehand, as do its trends."], "members": [{"member": "e⁻ + BH2(NH3) → BH(NH3)⁺ + H + 2 e⁻", "ωB97M-V": 10.33, "PBE0-D3(BJ)": 10.31, "r²SCAN-D4": 10.36, "B2GP-PLYP-D3(BJ)": 10.2, "CCSD(T)": 10.34}, {"member": "e⁻ + AlH2(NH3) → AlH(NH3)⁺ + H + 2 e⁻", "ωB97M-V": 8.95, "PBE0-D3(BJ)": 8.97, "r²SCAN-D4": 9.06, "B2GP-PLYP-D3(BJ)": 8.91, "CCSD(T)": 9.09}, {"member": "e⁻ + GaH2(NH3) → GaH(NH3)⁺ + H + 2 e⁻", "ωB97M-V": 8.93, "PBE0-D3(BJ)": 8.87, "r²SCAN-D4": 9.0, "B2GP-PLYP-D3(BJ)": 8.85, "CCSD(T)": 9.02}, {"member": "e⁻ + InH2(NH3) → InH(NH3)⁺ + H + 2 e⁻", "ωB97M-V": 8.59, "PBE0-D3(BJ)": 8.46, "r²SCAN-D4": 8.55, "B2GP-PLYP-D3(BJ)": 8.42, "CCSD(T)": 8.58}, {"member": "e⁻ + GeH2(NH3) → GeH(NH3)⁺ + H + 2 e⁻", "ωB97M-V": 9.25, "PBE0-D3(BJ)": 9.26, "r²SCAN-D4": 9.42, "B2GP-PLYP-D3(BJ)": 9.21, "CCSD(T)": 9.35}, {"member": "e⁻ + SnH2(NH3) → SnH(NH3)⁺ + H + 2 e⁻", "ωB97M-V": 8.85, "PBE0-D3(BJ)": 8.79, "r²SCAN-D4": 8.92, "B2GP-PLYP-D3(BJ)": 8.72, "CCSD(T)": 8.87}], "agreement": {"margin": 0.05, "all methods": {"on_each_member's_sign": {"agree": 6, "disagree": 0}, "on_each_pair's_order": {"agree": 14, "disagree": 0, "too_close_to_tell": 1}}, "PBE0-D3(BJ) against ωB97M-V": {"on_each_member's_sign": {"agree": 6, "disagree": 0}, "on_each_pair's_order": {"agree": 14, "disagree": 0, "too_close_to_tell": 1}, "mean_difference": -0.04, "mean_absolute_difference_as_percent_of_the_mean_size": 0.5, "mean_absolute_difference_in_changes_between_members_as_percent_of_their_mean_size": 10.1}, "r²SCAN-D4 against ωB97M-V": {"on_each_member's_sign": {"agree": 6, "disagree": 0}, "on_each_pair's_order": {"agree": 14, "disagree": 0, "too_close_to_tell": 1}, "mean_difference": 0.0683, "mean_absolute_difference_as_percent_of_the_mean_size": 0.9, "mean_absolute_difference_in_changes_between_members_as_percent_of_their_mean_size": 13.0}, "B2GP-PLYP-D3(BJ) against ωB97M-V": {"on_each_member's_sign": {"agree": 6, "disagree": 0}, "on_each_pair's_order": {"agree": 14, "disagree": 0, "too_close_to_tell": 1}, "mean_difference": -0.0983, "mean_absolute_difference_as_percent_of_the_mean_size": 1.1, "mean_absolute_difference_in_changes_between_members_as_percent_of_their_mean_size": 9.8}, "CCSD(T) against ωB97M-V": {"on_each_member's_sign": {"agree": 6, "disagree": 0}, "on_each_pair's_order": {"agree": 14, "disagree": 0, "too_close_to_tell": 1}, "mean_difference": 0.0583, "mean_absolute_difference_as_percent_of_the_mean_size": 0.7, "mean_absolute_difference_in_changes_between_members_as_percent_of_their_mean_size": 11.0}}}, {"quantity": "the threshold at 0 K of dissociative attachment, with the electron on what remains, in eV"}]}